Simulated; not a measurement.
{"formula": "CoBPO4(OH)2", "space_group": "P3_121", "property": "Bader charges", "method": {"name": "r²SCAN+U (U = 2.3 eV on Co), with Bader's analysis of the density", "program": "our DFT code", "known_error": "In our tests on over 100 crystals, our DFT code's and VASP's mean charges of an element differed by 0.01 e in the median, and by about 0.3 e at most, in perchlorates, where our DFT code's match a calculation with all the electrons."}, "notes": ["Sites are numbered by element in the order of the structure's list, and are given only where an element's atoms differ by 0.05 e or more.", "A Bader charge is not an oxidation state: in a salt it's usually smaller, and in an alloy it also counts how the atoms share the space.", "Our own script averages the atoms' charges, and gives any maximum of the density on a bond between two like atoms of a non-metal or metalloid to those atoms.", "The remaining notes are on the crystal's structure and ground state.", "In our tests on oxides, the gap in r²SCAN with a U missed measured ones by 0.5 eV on average, and was about as often too wide as too narrow.", "r²SCAN+U can choose the wrong magnetic order, or give one to a crystal that really has none."], "caution": "The crystal's structure or ground state is in some doubt; see the notes after the results.", "structure": {"cell": {"a": 7.467, "c": 12.713}, "sites": [["Co", "3a", 0.1346, 0, "1/3"], ["Co", "3b", 0.2387, 0, "5/6"], ["H", "6c", 0.1073, 0.6437, 0.333], ["H", "6c", 0.27, 0.5669, 0.0776], ["B", "6c", 0.2586, 0.5675, 0.5421], ["P", "6c", 0.0691, 0.3202, 0.9046], ["O", "6c", 0.0247, 0.2158, 0.3302], ["O", "6c", 0.0765, 0.4732, 0.4716], ["O", "6c", 0.0901, 0.8823, 0.4865], ["O", "6c", 0.1682, 0.7554, 0.2826], ["O", "6c", 0.2142, 0.5514, 0.1483], ["O", "6c", 0.2468, 0.7295, 0.607]], "relaxed_in": "r²SCAN+U (U = 2.3 eV on Co)", "starting_structure": "a measured one from the Crystallography Open Database"}, "values": {"mean_charges_e": {"Co": 1.5, "H": 0.62, "B": 2.46, "P": 3.89, "O": -1.52}, "charges_of_unlike_sites_e": {"O1": -1.53, "O2": -1.61, "O3": -1.53, "O4": -1.4, "O5": -1.43, "O6": -1.6}, "mean_basin_volumes_Å3": {"Co": 9.5, "H": 2.0, "B": 1.2, "P": 2.8, "O": 14.2}}, "ground_state": {"method": "r²SCAN+U", "program": "our DFT code", "energy_above_hull_meV_per_atom": 0, "magnetic_order": "ferromagnetic", "kind_of_order_is_decided_in_this_method": false}, "notes_on_the_results": {"notes": ["The remaining notes are on the crystal's structure and ground state.", "The magnetic order is undecided, since the lowest states are too close to rank with confidence."]}, "run_times": {"this_property": ["Our DFT code, r²SCAN+U single point with Bader charges (66 atoms, 72 k-points, spin-polarised): 2.8 min on 16 vCPUs (AMD EPYC)."]}}